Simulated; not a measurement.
{"formula": "BaSr2O3", "space_group": "P-3m1", "property": "point defect", "of": {"defect": "interstitial O"}, "method": {"name": "HSE06 supercell at one k-point, with the atoms held where r²SCAN left them after a search in PBEsol, and corrected for its size", "program": "VASP 6.6.1, with our DFT code for the band gap and the permittivities, and pydefect 0.10.1 for the correction", "known_error": "This sort of defect wasn't checked systematically, but donors' levels deeper than 0.1 eV were 0.3 eV from measured ones on average, and anion vacancies' 0.5 eV."}, "notes": ["Charges from 0 to −2 were calculated, in a supercell of 54 atoms whose images lie 11.2 Å apart. There, at one mean-value k-point, away from Γ, VASP relaxed nine defect structures with PBEsol, and then, with r²SCAN, the best at each charge that the defect held. A relaxation stops, often at its first step in the second functional, once it is predicted to gain under 4 meV more in the first or 8 meV in the second, and that gain is counted. One that runs out of steps may have up to 50 meV left. The size correction (after Kumagai and Oba) uses a static permittivity of 23 to 25 by axis.", "Only its likeliest places were calculated, so a lower one may have been missed. Only the nearest neighbours are listed, so longer bonds may be left out.", "The remaining notes are on the crystal's structure and ground state.", "The gap in r²SCAN is typically 20 to 30% too narrow, by our tests."], "caution": "Some of these results are doubtful; see the notes after them.", "values": {"host_band_gap_eV": 4.16, "stable_charges": [0, -2], "further_charges_may_be_stable": true, "transition_levels": [{"charges": "0/-2", "above_valence_band_eV": 2.75, "below_conduction_band_eV": 1.41}]}, "structure": {"cell": {"a": 3.731, "c": 9.195}, "sites": [["Ba", "1a", 0, 0, 0], ["Sr", "2d", "1/3", "2/3", 0.3404], ["O", "1b", 0, 0, 0.5], ["O", "2d", "1/3", "2/3", 0.8189]], "relaxed_in": "r²SCAN", "starting_structure": "a calculated one from the Open Quantum Materials Database"}, "ground_state": {"method": "r²SCAN", "program": "our DFT code", "energy_above_hull_meV_per_atom": 20, "magnetic_order": "none"}, "notes_on_the_results": {"notes": ["VASP then ran HSE06 on three of the defect's structures and on the perfect cell, with the atoms held. Those are the states that were stable in r²SCAN or might become so, and the hybrid hasn't tested any other charge. The valence-band top is the perfect cell's highest level, moved by r²SCAN's step from its k-point to the true top, and the gap of 4.2 eV is HSE06's by our DFT code.", "As the Fermi level rises through the gap, the defect's charge goes from 0 to −2. (0/−2) lies 2.75 eV above the valence-band top and 1.41 eV below the conduction-band bottom. It takes more than one electron at once (negative U), and there the charge −1 lies 0.54 eV higher. No positive state was found to be stable in the gap.", "Counting from the valence-band top, the study from r²SCAN's energies, in the same gap, has (0/−2) at 2.66 eV.", "At a charge of −2, it has 1 Sr at 2.28 Å, 3 Ba at 2.33 Å and 3 O at 2.73 Å. At a charge of 0, it has 1 O at 1.45 Å, and one O atom has moved 0.8 Å away from it.", "At a charge of 0, HSE06 leaves a force of 1.1 eV/Å, net of any in the perfect cell, on an atom, so that state might gain up to some tenths of an eV by relaxing.", "No run was made at a positive charge, since the search stops where PBEsol shows no level of the defect's own for more holes, so such a state isn't ruled out.", "HSE06 often makes so wide a gap too narrow, by a few tenths of an eV or, in the widest, by over 2 eV, so levels may lie further from one edge or both than is given, and one just inside the true gap may be missed."]}, "run_times": {"this_property": ["Our DFT code, r²SCAN single point (6 atoms, 72 k-points): 3 s on 4 vCPUs (Intel Xeon 6975P-C).", "Our DFT code, HSE06 single point with band energies (6 atoms, 50 k-points, bands at 1 k-point): 14 s on 16 vCPUs (AMD EPYC).", "Our DFT code, r²SCAN single point with band energies (6 atoms, 243 k-points, bands at 4 k-points): 5 s on 4 vCPUs (Intel Xeon 6975P-C).", "Our DFT code, r²SCAN DFPT Γ-point phonons, permittivity and Born charges with their ground state (6 atoms, 72 k-points, further k-points of its own for the field's response): 23 s on 4 vCPUs (Intel Xeon Platinum 8488C).", "pydefect, finite-size charge corrections, 8 runs: 2 to 3 s each on 4 vCPUs, summing to 19 s.", "Its runs, timed or not, include those on the perfect crystal, and the semilocal search for the defect's structures."]}}